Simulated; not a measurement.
{"film": "amorphous In–Ga–Zn oxide (In:Ga:Zn = 2:1:1)", "defect": "one added H", "method": "Plane-wave PAW DFT in VASP 6.6.1, with the potentials In_d, Ga_d_GW, Zn, O and H, at 450 eV, in a periodic amorphous cell of about 72 metal atoms, made self-consistent at the one k-point (¼, ¼, ¼). Each run begins with a rough one in PBEsol, which in a charged cell gives a BRMIX warning, as it starts from neutral atoms. Every run is a single point at a structure that r²SCAN relaxed in our DFT code, in a cell that a learned potential had quenched. A defect's structure is a minimum from a search about one site. It needn't be the lowest there, nor its charge the stable one. The cell has one defect for about 100 O, and a uniform background cancels any charge. Its O are matched to the perfect film's by the least movement, which also names any vacant site, and a distance from the defect is from the nearest of that site and its H. r²SCAN and LAK are meta-GGAs, and HSE06 is a screened hybrid. A quadrupole coupling, as NMR sees it, is C_Q = eQV_zz/h, where V_zz is the largest principal value in size of the electric field gradient at the nucleus, with the atoms at rest and no spin. η is that tensor's asymmetry, from 0 to 1, and near 1 the sign of C_Q means little. Q is 2.85783 for ²H, −25.58 for ¹⁷O, 772 for ¹¹⁵In, 107 for ⁷¹Ga and 122 for ⁶⁷Zn, in mb (Pyykkö, Mol. Phys. 116, 1328, 2018), the last good to 8%. The cores are frozen, so their polarisation is left out. The atoms described are any H, any hydroxyl's O, the nearest metal to any H on metal and, where electrons are trapped, the nearby metal or pair of metals whose spheres gain most s electrons in r²SCAN. Beside an H, those must also match the metals that hold the electrons in our DFT code. If that leaves no O or no metal, the most changed one is added, which is that within 4 Å whose 1s level the defect moves most, up or down. In, Ga and Zn count as bonded to O within 2.65, 2.35 and 2.5 Å, and to H within 2.45, 2.2 and 2.25, and H to O within 1.3.", "film's_making": "The film is modelled by 8 cubic, periodic and stoichiometric cells of 171 atoms, with no surface and no hydrogen of their own. A learned potential cooled each from a melt, at 10 K/ps from 1,900 to 700 K, at no pressure. r²SCAN relaxed the cells to zero pressure, though a cube keeps a shear stress of about 1 GPa, and aged them: it put a vacancy (neutral, and +2) or a proton at each O, or a hydride beside each metal atom, relaxed, undid that and relaxed again, and kept any form that was over 0.04 eV lower with no O–O or metal–metal bond. A wider search can still find lower ones. A sputtered or ALD film isn't made so, and its structure may differ.", "known_errors": "Against PySCF's r²SCAN with all electrons in 11 small molecules, the gradients at In, Ga and Zn were on average 10 to 12% too small with the usual potentials, and 2 to 4% with semicore ones, which free the next s and p shells. With either they were about 4% too small at O, and 3% too large at H. In four cells of amorphous InGaZnO₄, semicore potentials raised In's by 10%, Ga's by 9% and Zn's by 4%. No value here is corrected for that. In five defects' cells with the usual potentials, a cutoff of 600 eV or four k-points moved an element's in r²SCAN by under 1% on average. No larger cell was tried, and no second code has repeated a film.", "lab_check": "Against seven measured couplings of Zn, Ga and O in crystalline oxides and hydroxides, r²SCAN's median miss was 20%, which misses our bar of 15%, LAK's 20% and HSE06's 18%. r²SCAN's were 20 to 26% too small at three Ga, 43% at the one Zn, and up to 17% too large at three O. With semicore potentials, which we tried afterwards, its median miss was 18%. We found none at In or H, or in a film.", "series": "Quadrupole couplings: added H atoms in amorphous In–Ga–Zn oxide (In:Ga:Zn = 2:1:1)", "cell": {"name": "cell 7, site 111", "atoms_with_no_defect": "In36 Ga18 Zn18 O99", "side_Å": 13.11, "film's_density_g/cm³": 6.1}, "charge": "−1", "hydrogen_is": "H on metal", "atoms_within_4_Å_of_the_defect_or_described_below,_by_their_numbers_in_this_cell,_xyz_in_Å": "H 171: 0.00 0.00 0.00; In 3: -0.32 1.06 1.40; Zn 64: -0.10 -1.40 -1.36; O 103: -1.72 -1.73 -0.40; O 72: 0.86 -2.33 0.27; O 112: 0.76 2.45 -0.10; O 86: 1.85 0.51 1.85; O 84: -1.02 0.83 -2.41; O 119: 1.48 -0.70 -2.23; In 27: 2.50 1.20 -0.12; O 133: -2.49 1.11 1.04; In 9: -0.87 -2.37 1.50; Ga 51: -2.91 -0.45 0.02; O 164: -1.08 -0.54 2.73; Zn 71: -0.24 2.53 -1.78; In 7: 2.19 -1.62 1.76; O 167: 3.36 -0.78 -0.15; In 1: 0.45 0.31 -3.81; Ga 38: 3.02 -1.62 -1.78; O 105: -0.38 2.88 2.58", "about_this_form": ["This form came from a search for H on metal, which usually isn't the lowest at this charge: in r²SCAN a hydroxyl beside a metal–metal bond is often lower."], "nuclei": [{"nucleus": "²H of atom 171", "is": "an H on metal", "neighbours_(and_how_many_O_each_metal_has)": "In at 1.79 Å (5 O), Zn at 1.95 Å (4 O); nearest O at 2.47 and 2.50 Å", "C_Q_MHz": {"r²SCAN": 0.064, "LAK": 0.066, "HSE06": 0.066}, "η": {"r²SCAN": 0.12, "LAK": 0.12, "HSE06": 0.12}}, {"nucleus": "¹⁷O of atom 103", "is": "the most changed O within 4 Å", "neighbours_(and_how_many_O_each_metal_has)": "Ga at 1.80 Å (4 O), Zn at 1.91 Å (4 O), In at 2.19 Å (5 O)", "from_the_defect_Å": 2.47, "in_the_perfect_film": "Ga at 1.85 Å (4 O), Zn at 1.92 Å (4 O), In at 2.22 Å (5 O), In at 2.27 Å (6 O)", "moved_from_there_Å": 1.3, "in_the_perfect_film_in_r²SCAN": {"C_Q_MHz": 1.19, "η": 0.81}, "C_Q_MHz": {"r²SCAN": 4.23, "LAK": 4.01, "HSE06": 4.34}, "η": {"r²SCAN": 0.34, "LAK": 0.33, "HSE06": 0.35}}, {"nucleus": "¹¹⁵In of atom 3", "is": "the nearest metal to an H on metal", "neighbours": "O at 2.17, 2.20, 2.21, 2.28 and 2.32 Å; H at 1.79 Å; nearest metal Zn at 2.93 Å", "from_the_defect_Å": 1.79, "in_the_perfect_film": "O at 2.15, 2.17, 2.20, 2.20, 2.26 and 2.27 Å; nearest metal Zn at 2.92 Å", "moved_from_there_Å": 0.1, "in_the_perfect_film_in_r²SCAN": {"C_Q_MHz": -141, "η": 0.49}, "C_Q_MHz": {"r²SCAN": -243, "LAK": -247, "HSE06": -257}, "η": {"r²SCAN": 0.61, "LAK": 0.59, "HSE06": 0.61}}], "other_atoms_within_4_Å": {"columns": "the atom (and its neighbours), its distance from the defect in Å, C_Q in MHz in the perfect film in r²SCAN, the same here in r²SCAN, LAK and HSE06, and η here in r²SCAN", "rows": ["Zn 64 (4 O and 1 H, was 4 O) 1.95 22.3 -32.8 -33.0 -34.1 0.27", "O 72 (In3Zn) 2.50 2.61 -2.60 -2.48 -2.74 0.83", "O 112 (In2Zn2) 2.56 -1.98 3.52 3.33 3.61 0.81", "O 86 (In4) 2.67 -1.50 -0.99 -0.93 -1.07 0.43", "O 84 (InZn2) 2.75 2.76 3.01 2.86 3.12 0.73", "O 119 (InGaZn, was In2GaZn) 2.76 -2.84 -4.16 -3.95 -4.36 0.72", "In 27 (5 O, was 6 O) 2.78 164 181 179 191 0.43", "O 133 (In2GaZn) 2.91 -3.32 2.73 2.57 2.80 0.66", "In 9 (5 O) 2.94 -169 -197 -196 207 1.00", "Ga 51 (4 O) 2.95 -22.7 22.5 22.7 23.5 0.73", "O 164 (In3Zn) 2.98 1.55 2.68 2.56 2.73 0.83", "Zn 71 (4 O) 3.10 -15.3 14.4 14.8 15.0 0.50", "In 7 (6 O) 3.25 131 105 107 109 0.54", "O 167 (In3Ga) 3.45 3.76 4.11 3.92 4.23 0.46", "In 1 (6 O) 3.85 -218 204 204 215 0.66", "Ga 38 (4 O) 3.86 14.4 11.3 11.3 11.6 0.69", "O 105 (In2GaZn) 3.89 2.52 2.66 2.46 2.79 0.76"]}, "run_times": ["r²SCAN ground state, with core levels and field gradients, in VASP, 2 runs (171 to 172 atoms): 644 to 944 s each on 16 vCPUs (AMD EPYC, Intel Xeon).", "LAK ground state, with core levels and field gradients, in VASP (172 atoms): 1,050 s on 16 vCPUs (AMD EPYC).", "HSE06 ground state, with core levels and field gradients, in VASP (172 atoms): 2,554 s on 16 vCPUs (Intel Xeon)."]}